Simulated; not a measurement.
{"formula": "CrAu5", "space_group": "C2/m", "property": "Bader charges", "method": {"name": "r²SCAN, with Bader's analysis of the density", "program": "our DFT code", "known_error": "In our tests on over 100 crystals, our DFT code's and VASP's mean charges of an element differed by 0.01 e in the median, and by about 0.3 e at most, in perchlorates, where our DFT code's match a calculation with all the electrons."}, "notes": ["Sites are numbered by element in the order of the structure's list, and are given only where an element's atoms differ by 0.05 e or more.", "A Bader charge is not an oxidation state: in a salt it's usually smaller, and in an alloy it also counts how the atoms share the space.", "Our own script averages the atoms' charges, and gives any maximum of the density on a bond between two like atoms of a non-metal or metalloid to those atoms.", "Electrons between the atoms, as in an electride, count as an atom's unless the density has a maximum there.", "The values leave out spin–orbit coupling.", "The remaining notes are on the crystal's structure and ground state.", "r²SCAN puts the magnetic metals Cr, Fe and Co too low in energy beside many of their compounds, so one that has been made can seem unstable, most of all where that element is among its competing phases.", "r²SCAN can give a metal moments that are too large, or that the real one lacks, and can choose the wrong order."], "caution": "The crystal's structure or ground state is in some doubt; see the notes after the results.", "values": {"mean_charges_e": {"Cr": 1.02, "Au": -0.2}, "charges_of_unlike_sites_e": {"Au1": -0.14, "Au2": -0.27, "Au3": -0.17}, "mean_basin_volumes_Å3": {"Cr": 11.4, "Au": 18.4}}, "structure": {"cell": {"a": 5.001, "b": 8.73, "c": 4.989, "beta": 108.56}, "sites": [["Cr", "2a", 0, 0, 0], ["Au", "2d", 0, 0.5, 0.5], ["Au", "4g", 0, 0.333, 0], ["Au", "4h", 0, 0.1632, 0.5]], "relaxed_in": "r²SCAN", "starting_structure": "a calculated one from the Alexandria database"}, "ground_state": {"method": "r²SCAN", "program": "our DFT code", "energy_above_hull_meV_per_atom": 19, "magnetic_order": "antiferromagnetic"}, "notes_on_the_results": {"notes": ["The remaining notes are on the crystal's structure and ground state.", "In its magnetic order, a distortion strains the crystal by up to 1.1%, which is averaged out in the structure that is given."]}, "run_times": {"this_property": ["Our DFT code, r²SCAN single point with Bader charges (12 atoms, 480 k-points, spin-polarised): 2.1 min on 16 vCPUs (Intel Xeon)."]}}